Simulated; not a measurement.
{"formula": "C22H24O16Pr2", "space_group": "P-1", "property": "refractive index and optical absorption", "method": {"name": "r²SCAN+rVV10 by independent particles, moved to HSE06's gap, without excitons, local fields, phonons or spin–orbit coupling", "program": "our DFT code"}, "notes": ["Local fields would lower the index and the absorption most for light polarised perpendicular to its layers. In our tests on four layered semiconductors, that index less the one within the layers was 0.2 to 0.6 too high, so a large birefringence may be half the real one, and a small one many times too small or of the wrong sign. The 4f electrons of Pr are held in the core, so every transition from or to them is missing, and the real crystal can absorb light below these onsets.", "Coordinates of k are in the reciprocal axes of the conventional cell.", "The remaining notes are on the crystal's structure and ground state.", "Pr is calculated as trivalent, with its 4f electrons held in the core, so their moment and levels are left out. Its PAW file is pslibrary's, regenerated with an added f projector that was set by agreement with VASP.", "Pr's filled 4f level can really lie above the anions' bands, and narrow the gap greatly.", "The gap in r²SCAN+rVV10 is usually too narrow, unless a real 4f level lies inside it."], "caution": "The crystal's structure or ground state is in some doubt; see the notes after the results.", "structure": {"cell": {"a": 6.961, "b": 9.905, "c": 10.715, "alpha": 97.22, "beta": 110.5, "gamma": 105.23}, "sites": [["Pr", "2i", 0.2544, 0.4106, 0.0721], ["H", "2i", 0.0371, 0.6658, 0.6965], ["H", "2i", 0.1075, 0.8637, 0.01], ["H", "2i", 0.0336, 0.8644, 0.2906], ["H", "2i", 0.107, 0.3975, 0.5696], ["H", "2i", 0.1452, 0.5868, 0.4386], ["H", "2i", 0.2224, 0.7709, 0.1054], ["H", "2i", 0.1866, 0.831, 0.5276], ["H", "2i", 0.2919, 0.658, 0.6991], ["H", "2i", 0.2438, 0.1193, 0.9252], ["H", "2i", 0.431, 0.2384, 0.9079], ["H", "2i", 0.3621, 0.3194, 0.4451], ["H", "2i", 0.4138, 0.0417, 0.7229], ["C", "2i", 0.0145, 0.4721, 0.5649], ["C", "2i", 0.1053, 0.1249, 0.2148], ["C", "2i", 0.1345, 0.5956, 0.6961], ["C", "2i", 0.1365, 0.9563, 0.3768], ["C", "2i", 0.1737, 0.5367, 0.8221], ["C", "2i", 0.1878, 0.0941, 0.3532], ["C", "2i", 0.2224, 0.9381, 0.5094], ["C", "2i", 0.3205, 0.2123, 0.463], ["C", "2i", 0.3511, 0.0565, 0.6195], ["C", "2i", 0.3982, 0.1948, 0.5963], ["C", "2i", 0.4736, 0.6738, 0.2909], ["O", "2i", 0.075, 0.9523, 0.8774], ["O", "2i", 0.0363, 0.5157, 0.8764], ["O", "2i", 0.0884, 0.7939, 0.0667], ["O", "2i", 0.2264, 0.2376, 0.2016], ["O", "2i", 0.3505, 0.2176, 0.966], ["O", "2i", 0.3425, 0.5016, 0.8727], ["O", "2i", 0.4042, 0.6854, 0.1658], ["O", "2i", 0.4363, 0.5519, 0.3169]], "relaxed_in": "r²SCAN+rVV10", "starting_structure": "a measured one from the Crystallography Open Database"}, "values": {"refractive_index_at_long_wavelengths": 1.69, "electronic_permittivity": 2.86, "refractive_index_at_589_nm": 1.73, "refractive_index_at_589_nm_by_polarisation": {"at 14° from a": 1.57, "at 29° from b": 1.79, "at 27° from c": 1.81}, "birefringence_at_long_wavelengths": 0.21, "birefringence_at_589_nm": 0.239, "abbe_number": 27, "onset_of_direct_absorption_at_1_per_μm_eV": 4.68, "onset_above_band_gap_eV": 0.09, "onset_of_direct_absorption_at_10_per_μm_eV": 4.68, "direct_absorption_at_589_nm_per_μm": 0, "efficiency_of_an_ideal_solar_cell_0.5_μm_thick_by_direct_absorption_percent": 0.0}, "ground_state": {"method": "r²SCAN+rVV10", "program": "our DFT code", "energy_above_hull_meV_per_atom": 113, "magnetic_order_without_4f_moments": "none"}, "notes_on_the_results": {"notes": ["Every transition is moved up by 0.83 eV, which makes the least direct gap 4.68 eV, as in HSE06. The band gap in HSE06 is 4.59 eV, and without phonons nothing is absorbed between the two.", "The transition across r²SCAN+rVV10's least direct gap, at the zone-boundary point k = (0, 0.5, −0.5), is weak: its Kane energy 2|p|²/m is 0.98 eV, as a mean over polarisations. The first transition at that point whose mean Kane energy is 1 eV or more lies 0.31 eV higher. But absorption is strong just above that gap, so the transition across the least direct gap doesn't describe the edge.", "Some polarisation reaches 1 per μm at 4.68 eV, and at 5.15 eV all of them do, a spread of 0.47 eV. The first polarisation lies at 27° from b and the last along a, 84° apart.", "Up to 12 eV, the mean ε₂, smoothed, has peaks of 2.9 at 5.4 eV, 1.6 at 7.2 eV, 1.7 at 9.0 eV and 1.7 at 9.6 eV.", "The onsets share the error of HSE06's gap. In our tests on crystals other than halides to which it gave 4 to 6 eV, HSE06 missed 14 measured band gaps by 0.4 eV on average, nearly always too narrow, and 28 edges of absorption by as much, either way.", "The remaining notes are on the crystal's structure and ground state.", "The crystal's relaxation moved far from the starting structure."], "on_the_method": {"known_error": "We have no test with 4f electrons held in the core, and in our tests on 54 other crystals with direct gaps over 1.2 eV, it missed the refractive index measured below the gap by 3% on average."}}, "run_times": {"this_property": ["Our DFT code, HSE06 single point with band energies (64 atoms, 12 k-points, bands at 6 k-points): 5.3 min on 32 vCPUs (AMD EPYC).", "Our DFT code, r²SCAN+rVV10 single point with independent-particle optics, 2 runs (64 atoms, 36 k-points): 66 s (1 k-point for the optics, 107 empty bands) and 15 min (166 empty bands) on 16 vCPUs (AMD EPYC).", "Together these used 7.1 vCPU-hours."]}}